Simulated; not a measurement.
{"property": "how strain changes a hop's barrier", "host": "zinc-blende GaAs", "formula": "GaAs", "defect": "an interstitial Ta", "symbol": "Ta_i", "method": "Plane-wave PAW DFT, in a supercell of 256 sites with one k-point away from Γ, Gaussian smearing of 0.01 eV and no symmetry, at 0 K and without vibrations, dispersion or spin–orbit coupling. The starts are the lowest form and the highest saddle of the lowest path for long-range travel that a search with elastic bands had found in r²SCAN, without strain and with an older build. r²SCAN relaxed the atoms to 0.005 eV/Å without strain, and to 0.01 at each strain of the series. The saddle, to twice those forces, came from a minimum-mode search that tested its curvature and order once but not its ends, and was mostly followed by relaxations across that mode and our own Newton steps along it. HSE06 and PBEsol each moved the atoms again, without strain. Each method has its own lattice and elastic constants, and its cutoff's middle is 450 eV in r²SCAN, 390 eV in HSE06 and 390 eV in PBEsol. Each relaxed cell was searched for lower electronic states, with an open shell's net spin held. A strained one starts from the unstrained structure and magnetic order, so another form may come lower under strain. Dipoles come from the stress less the perfect supercell's, averaged over the defect's own symmetry. Charged formation energies have Kumagai and Oba's correction, with r²SCAN's static permittivity and its slope in the strain. Their dipoles take the band edge's own slope, in place of the program's estimated offset. A barrier is a plain difference of energies.", "known_error": "This kind missed its check against measurements. The main methods missed five measured migration volumes, all small, by 93% of their mean size on average. Only one was in a host with a gap, germanium, where r²SCAN has the right sign but over twice the size. No saddle's anisotropy was checked. A migration volume can depend on the supercell's size, mostly in oxides and Ge. In r²SCAN a larger supercell changed 13 of 77 migration volumes by over 10% and 0.5 Å³, with a median of 19% among those. Ten of them were among the 32 in oxides, and two among the five in Ge.", "definitions": "Strain and stress are positive in tension. The conventional cell's a lies along x and its b in the plane of x and y, and tensors are listed as xx, yy, zz, yz, xz and xy. The elastic dipole is minus the formation energy's slope in the strain, with the atoms' chemical potentials fixed. The relaxation volume is that energy's slope in the pressure, where 1 Å³ is 6.24 meV/GPa. It's the crystal's change of volume at a fixed number of sites. An atom's listed neighbours are only its nearest, and may leave out bonds that are over about a tenth longer. A charged defect's values depend on where its electrons go, and have the Fermi level tied to the valence band's top unless they name the conduction band. Where a strain splits either edge, dipoles and slopes take its mean. The barrier is the saddle's energy over the lowest form's, which needn't lie beside it, and leaves out the defect's formation. The migration dipole is the saddle's less the mean over the lowest form's orientations, and a positive migration volume means that pressure raises the barrier. Under biaxial strain the crystal is a film on the named plane with a free face, and under uniaxial stress a bar along the named direction with free sides, both by linear elasticity. Planes or directions that are alike in r²SCAN are listed apart where another method tells them apart. They may be alike only by chance. Otherwise that method's state has less symmetry, or a slight distortion was averaged away in r²SCAN, and then which of them is singled out is arbitrary. Slopes are for the printed orientation under each equivalent plane or direction. The series takes at each sign the one that lowers the energy most, as if the defect could turn, and does so for the form and the saddle separately, so it gives the easiest copy of this hop, which needn't be enough for long-range travel. The barrier's slopes hold only while a strain splits the lowest form's orientations by less than kT.", "notes": ["By the search, a change of spin on the way could lower the barrier.", "This charge needn't be the stable one at a given Fermi level."], "host_crystal": {"space_group": "F-43m", "a_b_c_Å": {"r²SCAN": [5.668, 5.668, 5.668], "HSE06": [5.684, 5.684, 5.684], "PBEsol": [5.659, 5.659, 5.659]}, "volume_per_atom_Å3": {"r²SCAN": 22.76, "HSE06": 22.95, "PBEsol": 22.66}, "bulk_modulus_GPa": {"r²SCAN": 72, "HSE06": 72, "PBEsol": 69}, "elastic_constants_in_r²SCAN_GPa": {"C11": 117, "C12": 50, "C44": 60}, "band_gap_eV": {"r²SCAN": 0.96, "HSE06": 1.28, "PBEsol": 0.43}, "gap_under_pressure_meV_per_GPa": {"r²SCAN": 110.7, "HSE06": 117.0, "PBEsol": 107.0}}, "lowest_form": {"charge": 2, "net_spin_μB": 3, "structure_in_r²SCAN": {"point_group_within_0.04_Å": "-43m", "in_words": "One Ta lies between the sites, with 4 Ga at 2.67 Å and 6 As at 2.85 Å. The largest moments, in μB, are 1.64 on Ta, 0.12 on As, 0.12 on As and 0.11 on As.", "nearest_atoms_Å": ["Ta 0.00 0.00 0.00", "Ga 1.54 -1.54 1.54", "Ga -1.54 1.54 1.54", "Ga -1.54 -1.54 -1.54", "Ga 1.54 1.54 -1.54", "As -2.85 0.00 0.00", "As 0.00 -2.85 0.00", "As 2.85 0.00 0.00", "As 0.00 2.85 0.00", "As 0.00 0.00 2.85", "As 0.00 0.00 -2.85"]}, "Bader_charges_and_volumes_in_r²SCAN": "Ta +1.07 e and 17.2 Å³; the perfect host's As -0.77 e and 28.9 Å³; the perfect host's Ga +0.77 e and 16.6 Å³", "elastic_dipole_eV": {"r²SCAN": [8.0, 8.0, 8.0, 0.0, 0.0, 0.0], "HSE06": [7.5, 7.5, 7.5, 0.0, 0.0, 0.0], "PBEsol": [6.9, 6.9, 6.9, 0.0, 0.0, 0.0]}, "relaxation_volume_Å3": {"r²SCAN": 17.7, "HSE06": 16.6, "PBEsol": 16.0}, "relaxation_volume_with_the_Fermi_level_at_the_conduction_band_Å3": {"r²SCAN": 53.1, "HSE06": 54.1, "PBEsol": 50.3}}, "saddle": {"charge": 2, "net_spin_μB": 3, "structure_in_r²SCAN": {"point_group_within_0.04_Å": "m", "in_words": "One Ta lies between the sites, with 3 As at 2.52 to 2.56 Å and 3 Ga at 2.60 to 2.71 Å. The host's other largest moves are Ga by 0.39 Å, Ga by 0.35 Å and Ga by 0.34 Å. The largest moments, in μB, are 1.56 on Ta, 0.13 on Ga, 0.12 on As and 0.11 on As.", "nearest_atoms_Å": ["Ta 0.00 0.00 0.00", "As -2.40 -0.66 0.43", "As 0.68 2.40 0.41", "As 0.59 -0.58 -2.42", "Ga -0.85 0.86 2.30", "Ga -0.94 -2.31 -1.00", "Ga 2.33 0.94 -0.99"]}, "Bader_charges_and_volumes_in_r²SCAN": "Ta +1.03 e and 18.7 Å³", "elastic_dipole_eV": {"r²SCAN": [14.2, 14.2, 15.8, -0.3, 0.3, 1.4], "HSE06": [13.8, 13.0, 15.9, -0.2, 0.6, 1.3], "PBEsol": [14.0, 14.0, 14.0, -0.4, 0.4, -0.4]}, "relaxation_volume_Å3": {"r²SCAN": 32.5, "HSE06": 31.6, "PBEsol": 32.3}, "relaxation_volume_with_the_Fermi_level_at_the_conduction_band_Å3": {"r²SCAN": 68.0, "HSE06": 69.1, "PBEsol": 66.6}}, "hop": {"largest_moves_between_its_ends": "Ta by (-1.4, 1.4, -1.4) Å", "barrier_eV": {"r²SCAN": 1.82, "HSE06": 1.91, "PBEsol": 1.69}, "migration_dipole_eV": {"r²SCAN": [6.2, 6.2, 7.8, -0.3, 0.3, 1.4], "HSE06": [6.3, 5.5, 8.4, -0.2, 0.6, 1.3], "PBEsol": [7.0, 7.0, 7.0, -0.4, 0.4, -0.4]}, "migration_volume_Å3": {"r²SCAN": 14.8, "HSE06": 15.0, "PBEsol": 16.3}, "slopes_of_the_barrier": {"meV_per_%_of_biaxial_strain": {"(0 0 1)": {"r²SCAN": -56, "HSE06": -47, "PBEsol": -78}, "(0 1 0)": {"r²SCAN": -87, "HSE06": -101, "PBEsol": -78}, "(1 0 0)": {"r²SCAN": -87, "HSE06": -85, "PBEsol": -78}}, "meV_per_%_of_strain_under_uniaxial_stress": {"[1 1 0]": {"r²SCAN": -42, "HSE06": -36, "PBEsol": -34}, "[1 -1 0]": {"r²SCAN": -14, "HSE06": -10, "PBEsol": -42}, "[1 0 -1], [0 1 1]": {"r²SCAN": -39, "HSE06": -42, "PBEsol": -34}, "[0 1 -1]": {"r²SCAN": -46, "HSE06": -44, "PBEsol": -42}, "[1 0 1]": {"r²SCAN": -46, "HSE06": -55, "PBEsol": -42}}}, "classical_rates_with_an_assumed_prefactor_of_1e13_per_s": {"at_400_°C": {"log10_of_hops_per_s": {"r²SCAN": -0.7, "HSE06": -1.3, "PBEsol": 0.3}, "factor_at_1_GPa_of_pressure": {"r²SCAN": 0.2, "HSE06": 0.2, "PBEsol": 0.17}, "range_of_the_methods_in_decades": 1.6}}}, "agreement_of_the_methods": "Each of the defect's volumes and slopes has 3 methods. Of the 13 that aren't close to zero, they agree on every sign, and their range is a median 11% of the largest size.", "series_in_r²SCAN": {"hydrostatic_pressure": {"volume_change_%": [-1.5, 0.0, 1.5], "pressure_GPa": [1.13, 0.0, -1.05], "lowest_form": {"mean_distance_from_Ta_to_its_4_nearest_Ga_Å": [2.662, 2.67, 2.678]}, "saddle": {"mean_distance_from_Ta_to_its_3_nearest_As_Å": [2.527, 2.535, 2.544]}, "barrier_eV": [1.926, 1.824, 1.724]}, "biaxial_strain_on_(0 0 1)_unless_another_is_named": {"strain_%": [-2.0, -1.0, 0.0, 1.0, 2.0], "stress_GPa": [-2.68, -1.29, 0.0, 1.2, 2.31], "volume_change_per_unit_strain": 1.15, "lowest_form": {"mean_distance_from_Ta_to_its_4_nearest_Ga_Å": [2.657, 2.663, 2.67, 2.676, 2.682]}, "saddle": {"plane": ["(0 0 1)", "(0 0 1)", null, "(0 1 0)", "(0 1 0)"], "mean_distance_from_Ta_to_its_3_nearest_As_Å": [2.515, 2.525, 2.535, 2.538, 2.542]}, "barrier_eV": [1.92, 1.875, 1.824, 1.722, 1.61]}, "uniaxial_stress_along_[1 1 0]_unless_another_is_named": {"strain_%": [-1.0, 0.0, 1.0], "stress_GPa": [-1.26, 0.0, 1.19], "volume_change_per_unit_strain": 0.56, "lowest_form": {"mean_distance_from_Ta_to_its_4_nearest_Ga_Å": [2.666, 2.67, 2.673]}, "saddle": {"direction": ["[1 -1 0]", null, "[0 1 -1]"], "mean_distance_from_Ta_to_its_3_nearest_As_Å": [2.531, 2.535, 2.535]}, "barrier_eV": [1.834, 1.824, 1.767]}}, "run_times": ["r²SCAN relaxation and search for lower states of the perfect supercell, in the DFT code (256 atoms): 281 s on 32 vCPUs (AMD EPYC).", "r²SCAN relaxation and search for lower states, in the DFT code (257 atoms): 889 s on 32 vCPUs (AMD EPYC 9755).", "r²SCAN relaxations and searches for lower states under strain of the perfect supercell, in the DFT code, 6 runs (256 atoms): 476 to 864 s each on 32 vCPUs (AMD EPYC).", "r²SCAN relaxations and searches for lower states under strain, in the DFT code (257 atoms): 5,723 s on 32 vCPUs (Intel Xeon 6975P-C).", "r²SCAN saddle search and search for lower states, in the DFT code (257 atoms): 11,099 s on 32 vCPUs (Intel Xeon 6975P-C).", "r²SCAN saddle searches and searches for lower states under strain, in the DFT code (257 atoms): 18,872 s on 32 vCPUs (AMD EPYC).", "HSE06 relaxation and search for lower states of the perfect supercell, in the DFT code (256 atoms): 90 s on one H200.", "HSE06 relaxation and search for lower states, in the DFT code (257 atoms): 97 s on one H100.", "HSE06 saddle search and search for lower states, in the DFT code (257 atoms): 1,321 s on one H100.", "PBEsol relaxation and search for lower states of the perfect supercell, in the DFT code (256 atoms): 171 s on 32 vCPUs (AMD EPYC).", "PBEsol relaxation and search for lower states, in the DFT code (257 atoms): 508 s on 32 vCPUs (Intel Xeon 6975P-C).", "PBEsol saddle search and search for lower states, in the DFT code (257 atoms): 2,561 s on 32 vCPUs (Intel Xeon 6975P-C)."]}